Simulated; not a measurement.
{"formula": "ThSiTe", "space_group": "I4/mmm", "property": "surface energy and work function", "of": {"face": "(1 1 6)", "termination": "Te, with Th at 0.87 Å beneath it as cut"}, "method": {"name": "r²SCAN+rVV10 on a slab", "program": "dft", "known_error": "In our r²SCAN tests, work functions were 0.2 eV too low on average and up to 0.7 (37 faces of 16 crystals), and five elements' mean surface energies within 21% of measurement; compounds' are untested."}, "notes": ["The surface stress is rough: in our test on one face of a metal, it went from 0.8 to 1.9 N/m with the mesh and the thickness.", "The cut isn't flat, but goes round some atoms.", "The cut breaks 10.7 Th–Te (3.20 to 3.51 Å), 5.3 Th–Si (3.05 Å) and 2.7 Si–Si (2.94 Å) bonds per nm², for the two new faces together.", "The slab is bare and stoichiometric. A learned potential (PET-OMat) chose its cut and starting positions, from which r²SCAN+rVV10 relaxed it, with its middle held. A reconstruction may have been missed, and no other thickness was tried.", "The values leave out spin–orbit coupling.", "The remaining notes are on the crystal's structure and ground state.", "A real form can lie above another if it is made at high pressure or temperature. DFT can also misrank two forms, as r²SCAN puts rutile above anatase, and hcp Co above bcc."], "caution": "Some of these results are doubtful; see the notes after them.", "values": {"surface_energy_J_per_m2": 0.94, "work_function_eV": 3.92, "tensile_surface_stress_averaged_over_directions_N_per_m": 0.4, "outer_atoms_move_out_from_slab_middle_A": {"Te": 0.05}}, "structure": {"cell": {"a": 4.155, "c": 18.462}, "sites": [["Th", "4e", 0, 0, 0.1206], ["Si", "4c", 0, 0.5, 0], ["Te", "4e", 0, 0, 0.3109]], "relaxed_in": "r²SCAN+rVV10", "starting_structure": "a calculated one from the Materials Project", "slab": {"atoms": 30, "thickness_A": 10.6, "surface_cell": {"a": 5.88, "b": 12.76, "gamma": 90.0}}}, "ground_state": {"method": "r²SCAN+rVV10", "program": "dft", "energy_above_hull_meV_per_atom": 30, "magnetic_order": "none"}, "notes_on_the_results": {"notes": ["Relaxed in a learned potential, the crystal itself gains a little by distorting, which may have lowered this surface energy by up to 0.04 J/m².", "The remaining notes are on the crystal's structure and ground state.", "The crystal lies 30 meV per atom above another structure of this formula, one from our own calculations in space group Imm2."]}, "run_times": {"this_property": ["The learned potential PET-OMat, first guess at the structure, which DFT may not use (6 atoms): 10 s on 4 vCPUs (AMD EPYC).", "The learned potential PET-OMat, screening and relaxations of candidate slabs, 2 runs (at most 112 atoms): 31 s (1 face) and 95 s (12 faces) on 16 vCPUs.", "r²SCAN+rVV10 relaxation in a fixed cell (12 atoms, 81 k-points, cell with vacuum, 5 steps): 22 s on 4 vCPUs (AMD EPYC 9R45).", "r²SCAN+rVV10 relaxation in a fixed cell (30 atoms, 21 k-points, cell with vacuum, 4 steps): 64 s on 16 vCPUs (Intel Xeon).", "r²SCAN+rVV10 single point, 2 runs: 35 s (12 atoms, 169 k-points, cell with vacuum) and 55 s (6 atoms, 1,352 k-points) on 4 vCPUs (Intel Xeon).", "r²SCAN+rVV10 single point, 2 runs: 53 s (6 atoms, 1,550 k-points) and 94 s (30 atoms, 50 k-points, cell with vacuum) on 16 vCPUs (Intel Xeon).", "Together these used 98 vCPU-minutes.", "These runs were for 2 cuts of its faces together."]}}